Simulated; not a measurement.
{"subject": "a clean grain boundary", "material": "W (bcc)", "boundary": "Σ11 (110)/(-7 -7 12)[1-10] asymmetric tilt boundary", "method": "Plane-wave PAW DFT in our DFT code, at 0 K, without vibrations or spin–orbit coupling. The cell is a periodic bicrystal of 156 atoms, with two equivalent boundaries about 16 Å apart. r²SCAN relaxed its atoms (to 0.01 eV/Å, from a shaken start in place of the program's test for saddles) and its third vector, with the other two held at r²SCAN's bulk lattice. The boundary's energy is the bicrystal's excess over the perfect crystal, on the same k-points in the plane. The work of separation is the energy to part one boundary into two faces in the same repeat, so it has no plastic work and no larger reconstruction. The faces are as the cut leaves them, and may keep part of the boundary. r²SCAN relaxed the faces on a coarser mesh, and their energy is on the bicrystal's. The values in PBEsol and RPBE are single points on r²SCAN's structures, scaled evenly to each method's own bulk volume. The bicrystal's mesh has 48 k-points, a Gaussian smearing of 0.15 eV is extrapolated to none, and the smooth cutoff's middle is 450 eV in r²SCAN, 450 eV in PBEsol and 450 eV in RPBE. The search for lower electronic states was on for these energies.", "search": "Potentials only proposed the structures. 1,249 trials, many with annealing, varied the grains' slide and the boundary's number of atoms, in one coincidence cell alone. Most ran on the learned potential NEP89, and the learned potential PET-MAD ranked the best. The first two searches, which were independent, ended on the same energy. r²SCAN relaxed 4 candidates, and this is the lowest that ended soundly, or the simplest within 0.003 J/m² plus 0.7% of it. The cut is the weakest that the potential found among 105 flat and wavy ones.", "lab_check": "This sort missed its lab check, of clean boundaries in metals. The median of three of our higher-energy boundaries stood for a polycrystal. The energies were measured hot, and ours are at 0 K. Works of separation are unchecked.", "our_tests": "These are of samples from all our crystals. Of 62 boundaries searched again, about three times as long and from other seeds, 4 fell by 3 to 5% in energy and no other by over 1%. In 30, grains 1.7 times as thick changed the energy by 1.3% on average (at most 6.5%), and the excess volume by 0.03 Å (10% of its mean). Relaxing 13 again, with no symmetry and the program's own tolerances and test for saddles, left 12 within 0.5%, while one grain of the other transformed. On six, VASP's r²SCAN was within 3% of our DFT code's in the work of separation, and in the energy within 4%, or 0.003 J/m² for a twin of 0.02.", "geometry": {"disorientation_deg": 50.5, "lower_grain's_directions": {"x": "[1-10]", "y": "[00-1]"}, "r²SCAN_lattice_constants_A": [3.169, 3.169, 3.169], "in_series": ["the misorientation of the (113) twin, on other planes through [1-10], at 64.8° (the plane's inclination to (113))"]}, "boundary_energy_J_m2": {"r²SCAN": 2.793, "PBEsol": 2.668, "RPBE": 2.481}, "work_of_separation_J_m2": {"r²SCAN": 4.57, "PBEsol": 4.76, "RPBE": 3.96}, "agreement": "The methods agree on the sign of the boundary's energy, and span 11% of r²SCAN's value. The methods agree on the sign of the work of separation, and span 18% of r²SCAN's value.", "r²SCAN_plain_faces": {"about": "r²SCAN relaxed the perfect crystal's slab, 14 Å thick or more and in its smallest repeat, at the flat cut on this plane that the potential found weakest. Where the grains' planes differ, it's the mean of their two slabs. The work to those faces is the work of that cleaving less the boundary's energy.", "work_of_cleaving_the_perfect_crystal_J_m2": 7.35, "work_of_separation_to_those_faces_J_m2": 4.56}, "r²SCAN_form": {"about": "A bond joins atoms within 3.83 Å. An atom is disturbed if its nearest shells, of twelve or more atoms, lie, as a root mean square, over a tenth of the shortest bond from their places in either grain. A hole's radius is the distance from its middle to the nearest nucleus. Counts are for one boundary.", "excess_volume_A3_per_A2": 0.3, "repeat_in_coincidence_cells": 1, "repeat's_area_A2": 78.1, "the_boundary's_plane_is": "no mirror or glide plane", "disturbed_atoms_per_nm2": 30.7, "net_bonds_missing_per_nm2": 14.1, "bonds_cut_in_separation_per_nm2": 47.4, "shortest_distances_A": {"bicrystal": {"W–W": 2.45}, "bulk": {"W–W": 2.74}}, "roomiest_hole's_radius_A": {"bicrystal": 2.2, "bulk": 1.77}}, "r²SCAN_sites": {"about": "The 12 most disturbed of the boundary's unlike sites, and then the bulk's.", "columns": ["element", "height_over_the_boundary_A", "in_each_repeat", "bonds", "shortest_bond_A", "mean_bond_A", "voronoi_volume_A3", "bader_charge_e"], "rows": [["W", 0.48, 1, 11, 2.45, 2.81, 15.8, -0.13], ["W", 0.57, 1, 12, 2.61, 2.85, 16.0, -0.07], ["W", 1.55, 1, 13, 2.61, 2.97, 15.9, -0.21], ["W", 0.67, 1, 12, 2.61, 2.87, 16.3, -0.09], ["W", -1.35, 1, 12, 2.59, 2.91, 16.4, -0.21], ["W", -1.22, 1, 15, 2.71, 3.14, 18.8, 0.08], ["W", 1.23, 1, 13, 2.59, 3.07, 18.4, -0.04], ["W", 0.82, 1, 12, 2.57, 2.88, 16.6, -0.08], ["W", -1.05, 1, 16, 2.71, 3.17, 19.2, 0.14], ["W", -1.41, 1, 12, 2.55, 2.86, 15.9, -0.14], ["W", -1.28, 1, 14, 2.74, 3.02, 17.7, 0.13], ["W", 1.64, 1, 14, 2.65, 2.99, 16.8, 0.03], ["W", "bulk", null, 14, 2.74, 2.93, 15.9, 0.0]]}, "r²SCAN_other_forms": [{"repeat_in_coincidence_cells": 1, "boundary_energy_J_m2": 2.904, "excess_volume_A3_per_A2": 0.3}], "r²SCAN_structure": {"about": "The relaxed bicrystal, in Cartesian Å. One boundary lies at z = 16.19, and the other at about 0.", "cell": [[4.482, 0.0, 0.0], [2.241, 17.429, 0.0], [2.241, 4.178, 32.379]], "atoms": ["W 2.24 14.29 1.08", "W 6.72 17.44 1.26", "W 2.24 11.16 1.26", "W 4.48 9.54 1.31", "W 4.48 3.13 1.35", "W 4.48 12.79 1.38", "W 4.48 6.24 1.38", "W 4.48 15.93 1.44", "W 2.24 1.59 1.52", "W 2.24 4.69 1.59", "W 2.24 7.80 1.65", "W 2.24 12.70 3.53", "W 4.48 14.27 3.56", "W 2.24 15.85 3.57", "W 4.48 11.10 3.57", "W 2.24 9.54 3.63", "W 4.48 17.43 3.64", "W 4.48 1.57 3.65", "W 4.48 7.92 3.67", "W 2.24 3.15 3.70", "W 4.48 4.73 3.71", "W 2.24 6.30 3.74", "W 2.24 14.26 5.80", "W 4.48 12.68 5.80", "W 2.24 11.11 5.83", "W 4.48 15.84 5.84", "W 4.48 9.51 5.84", "W 6.72 17.42 5.86", "W 2.24 7.93 5.91", "W 2.24 1.57 5.91", "W 4.48 3.15 5.91", "W 4.48 6.33 5.91", "W 2.24 4.74 5.95", "W 2.24 12.68 8.05", "W 4.48 14.27 8.07", "W 4.48 11.10 8.07", "W 6.72 15.85 8.08", "W 2.24 9.51 8.09", "W 4.48 17.43 8.11", "W 4.48 7.92 8.13", "W 4.48 1.58 8.14", "W 2.24 6.33 8.16", "W 2.24 3.16 8.16", "W 4.48 4.75 8.18", "W 4.48 12.69 10.27", "W 2.24 11.10 10.31", "W 6.72 14.28 10.32", "W 4.48 15.86 10.32", "W 4.48 9.50 10.32", "W 6.72 17.44 10.37", "W 2.24 7.92 10.38", "W 2.24 1.59 10.38", "W 4.48 6.32 10.40", "W 2.24 4.75 10.42", "W 4.48 3.17 10.42", "W 4.48 11.13 12.49", "W 6.72 12.70 12.52", "W 4.48 14.28 12.52", "W 2.24 9.51 12.55", "W 6.72 15.86 12.57", "W 4.48 17.43 12.59", "W 4.48 7.89 12.60", "W 2.24 6.33 12.66", "W 6.72 19.01 12.66", "W 2.24 3.16 12.66", "W 4.48 4.73 12.69", "W 4.48 9.63 14.58", "W 4.48 12.74 14.64", "W 4.48 15.84 14.71", "W 4.48 18.93 14.78", "W 2.24 11.19 14.84", "W 2.24 4.64 14.84", "W 6.72 14.30 14.88", "W 2.24 7.89 14.91", "W 4.48 6.27 14.97", "W 6.72 17.41 14.97", "W 4.48 3.14 15.14", "W 4.48 8.37 16.67", "W 4.48 11.21 16.76", "W 4.48 14.12 16.86", "W 4.48 16.98 17.01", "W 2.24 2.32 17.19", "W 2.24 4.96 17.42", "W 2.24 7.57 17.74", "W 6.72 10.29 17.83", "W 6.72 13.08 17.89", "W 6.72 15.88 18.05", "W 6.72 18.63 18.28", "W 4.48 3.90 18.55", "W 4.48 6.57 18.89", "W 4.48 9.33 19.15", "W 4.48 12.10 19.23", "W 4.48 14.87 19.36", "W 4.48 17.61 19.56", "W 2.24 2.89 19.81", "W 2.24 5.58 20.08", "W 2.24 8.33 20.32", "W 6.72 11.09 20.45", "W 6.72 13.84 20.57", "W 6.72 16.59 20.76", "W 6.72 19.31 21.00", "W 4.48 4.59 21.27", "W 4.48 7.31 21.52", "W 4.48 10.08 21.70", "W 4.48 12.83 21.83", "W 4.48 15.58 22.01", "W 4.48 18.31 22.23", "W 2.24 3.59 22.49", "W 2.24 6.31 22.73", "W 6.72 9.07 22.92", "W 6.72 11.82 23.07", "W 6.72 14.57 23.23", "W 6.72 17.30 23.45", "W 6.72 20.02 23.70", "W 4.48 5.31 23.94", "W 4.48 8.05 24.15", "W 4.48 10.80 24.30", "W 4.48 13.56 24.46", "W 4.48 16.30 24.66", "W 4.48 19.01 24.91", "W 2.24 4.30 25.16", "W 2.24 7.04 25.37", "W 6.72 9.78 25.54", "W 6.72 12.54 25.68", "W 6.72 15.29 25.88", "W 6.72 18.02 26.11", "W 6.72 20.73 26.37", "W 4.48 6.03 26.60", "W 4.48 8.77 26.77", "W 4.48 11.53 26.91", "W 4.48 14.29 27.08", "W 4.48 17.02 27.33", "W 4.48 19.72 27.61", "W 2.24 5.02 27.85", "W 6.72 7.76 28.03", "W 6.72 10.52 28.16", "W 6.72 13.28 28.28", "W 6.72 16.03 28.52", "W 6.72 18.71 28.80", "W 4.48 3.99 29.04", "W 4.48 6.74 29.24", "W 4.48 9.51 29.37", "W 4.48 12.27 29.46", "W 4.48 15.04 29.72", "W 4.48 17.71 30.06", "W 4.48 20.41 30.32", "W 6.72 5.73 30.56", "W 6.72 8.52 30.72", "W 6.72 11.32 30.77", "W 6.72 14.04 30.87", "W 6.72 16.65 31.19", "W 6.72 19.28 31.41", "W 4.48 4.62 31.60", "W 4.48 7.49 31.75", "W 4.48 10.39 31.85", "W 4.48 13.24 31.93"]}, "notes_on_the_results": {"doubts": ["In r²SCAN the cleaved cell is spin-polarised."]}, "run_times": ["search for the boundary's low forms, on the learned potential NEP89 (in LAMMPS) and the learned potential PET-MAD, 2 runs: 514 to 538 s each on 16 vCPUs (AMD EPYC).", "r²SCAN relaxation of the bulk, in our DFT code (1 atoms): 18 s on 16 vCPUs (AMD EPYC).", "r²SCAN relaxation of one form of the boundary, with single points of it and of the perfect crystal, in our DFT code, 4 runs (144 to 163 atoms): 875 to 2,001 s each on 32 vCPUs (AMD EPYC 9755, Intel Xeon).", "r²SCAN single points of the bicrystal and the perfect crystal, in our DFT code, 5 runs (144 to 163 atoms): 183 to 231 s each on one H100.", "search for the weakest cut, on the learned potential PET-MAD (156 atoms): 110 s on 16 vCPUs (Intel Xeon).", "r²SCAN relaxation and single point of the cleaved cell, in our DFT code, 2 runs (69 to 156 atoms): 90 to 226 s each on one H100.", "PBEsol relaxation of the bulk, in our DFT code (1 atoms): 13 s on 16 vCPUs (AMD EPYC).", "PBEsol single points of the bicrystal and the perfect crystal, in our DFT code (156 atoms): 104 s on one H100.", "PBEsol single point of the cleaved cell, in our DFT code (156 atoms): 63 s on one H100.", "RPBE relaxation of the bulk, in our DFT code (1 atoms): 14 s on 16 vCPUs (AMD EPYC).", "RPBE single points of the bicrystal and the perfect crystal, in our DFT code (156 atoms): 118 s on one H100.", "RPBE single point of the cleaved cell, in our DFT code (156 atoms): 58 s on one H100.", "search for the perfect crystal's weakest flat cut, on the learned potential PET-MAD (7 atoms): 28 s on 8 vCPUs (Intel Xeon).", "r²SCAN relaxation and single point of the cleaved cell, in our DFT code (7 atoms): 126 s on 8 vCPUs (Intel Xeon)."]}